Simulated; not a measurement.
{"formula": "CsNa(ClO4)2", "space_group": "R-3m", "property": "spin–orbit splittings at the band edges", "method": {"name": "r²SCAN with spin–orbit coupling", "program": "dft", "known_error": "In our tests on 11 semiconductors with no atom heavier than tellurium, r²SCAN's split-off energies were typically 5% under the measured ones (in Carrier and Wei, arXiv:cond-mat/0403409), while its gaps are usually too narrow, and its spin splittings have had only one test against measurement (Sakano et al., arXiv:1205.3005)."}, "notes": ["The bands, and so the gap, were made self-consistent with spin–orbit coupling, with no atom moved.", "The crystal has an inversion, which with time reversal keeps every level twofold, so no band's spins are split.", "The remaining notes are on the crystal's structure and ground state.", "The gap in r²SCAN is typically 20 to 30% too narrow, by our tests."], "values": {"r²SCAN_gap_without_the_coupling_eV": 6.61, "r²SCAN_gap_with_the_coupling_eV": 6.61, "valence_top_at": "Γ", "conduction_bottom_at": "Γ", "valence_spin_splitting_meV": 0, "valence_spin_splitting_coefficient_α_eV_Å": 0, "conduction_spin_splitting_meV": 0, "conduction_spin_splitting_coefficient_α_eV_Å": 0}, "structure": {"cell": {"a": 5.575, "c": 20.737}, "sites": [["Cs", "3a", 0, 0, 0], ["Na", "3b", 0, 0, 0.5], ["Cl", "6c", 0, 0, 0.2246], ["O", "6c", 0, 0, 0.1552], ["O", "18h", 0.1416, 0.8584, 0.2483]], "relaxed_in": "r²SCAN", "starting_structure": "a calculated one from the Open Quantum Materials Database"}, "ground_state": {"method": "r²SCAN", "program": "dft", "energy_above_hull_meV_per_atom": 35, "magnetic_order": "none"}, "notes_on_the_results": {"notes": ["Without the coupling, neither edge is a threefold level that lies clear of the other bands, so no split-off energy is given."]}, "run_times": {"this_property": ["r²SCAN+SOC single point with band energies (12 atoms, 4×4×4 k-mesh, with a search for the band edges over many further k-points): 10 s on 16 vCPUs (Intel Xeon)."]}}